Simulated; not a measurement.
{"series": "Crystals of M(C5H15N2Si)(NtBu)(NMe2)2 (C5H15N2Si is CN(C)[N-][Si](C)(C)C; NtBu is CC(C)(C)[N-2]; NMe2 is C[N-]C)", "what_changes": "the metal M, or the crystal's form", "about": "These values are gathered from the members' own records, and the series may have further members that aren't given here. A pair of members is compared in the methods that have both. The methods disagree on it if two put it in opposite orders, each by more than any stated margin, and it's otherwise too close to tell if one is within that margin. Signs are counted likewise. A percentage is null where the mean size is within the margin. Agreement between methods doesn't show that they're right.", "quantities": [{"quantity": "the static energy of sublimation, in kJ/mol", "methods_and_checks": ["Plane-wave PAW DFT in VASP 6.6.1, at 520 eV, without spin–orbit coupling. rev-vdW-DF2 relaxed the crystal, with its cell and in its starting symmetry unless a mode at Γ proved clearly unstable, and the free molecule. r²SCAN-D4, r²SCAN+rVV10 and, in all but the dearest crystals, PBE0-D4 are single points on those structures. The compound is taken to stay this crystal and to evaporate whole: melting, other crystal forms, the loss of a ligand and decomposition weren't calculated, so a value doesn't show that it can be sublimed. In a check against measurements, rev-vdW-DF2 met our marks for enthalpies and temperatures, but missed our mark for changes between like compounds. They're mostly halides, carbonyls, cyclopentadienyls and β-diketonates, with no amide or alkoxide. Some vibrations, single points and gases' shapes were redone after its first scores. On 69 measured crystals the enthalpy's mean error was 13% in rev-vdW-DF2, 13% in r²SCAN-D4, 19% in r²SCAN+rVV10 and 11% in PBE0-D4, with biases of +8%, +3%, +17% and +3%. Part of that is the measurements', as two of one compound differ by 13% on average, in the 39 that have several. In rev-vdW-DF2 the change between 92 like pairs was off by 14 kJ/mol (81% of its mean size), with the right sign in 40 of the 53 changes of 10 kJ/mol or more. On 29, the kelvins at which a measured pressure is reached were off by 8%, 12%, 8% and 12%, in that order of methods, and the pressures by a mean 1.0, 1.6, 1.0 and 1.7 powers of ten. For the 16 metal-organics, hypothetical packings included, log10 of the calculated pressure over the measured one averaged +1.2, +1.9, +0.1 and +2.4, and 9 M(acac)3's entropies of sublimation were 12 to 20% too high, which r²SCAN+rVV10's high enthalpies offset. Hypothetical packings were off by 24% in 25 enthalpies and 15% in 6 temperatures, in rev-vdW-DF2. The worst temperature, ZrBr4's, was off by -44%."], "members": [{"member": "Nb(C5H15N2Si)(NtBu)(NMe2)2 in P2_1/c, hypothetical, packed as its analogue in COD 7006581", "rev-vdW-DF2": 114.4, "r²SCAN-D4": 100.7, "r²SCAN+rVV10": 116.9, "PBE0-D4": 94.8}, {"member": "Ta(C5H15N2Si)(NtBu)(NMe2)2 in P2_1/c, COD 7006581", "rev-vdW-DF2": 116.0, "r²SCAN-D4": 101.2, "r²SCAN+rVV10": 118.4, "PBE0-D4": 95.3}], "agreement": {"margin": 2.0, "all methods": {"on_each_member's_sign": {"agree": 2, "disagree": 0}, "on_each_pair's_order": {"agree": 0, "disagree": 0, "too_close_to_tell": 1}}, "r²SCAN-D4 against rev-vdW-DF2": {"on_each_member's_sign": {"agree": 2, "disagree": 0}, "on_each_pair's_order": {"agree": 0, "disagree": 0, "too_close_to_tell": 1}, "mean_difference": -14.2, "mean_absolute_difference_as_percent_of_the_mean_size": 12.4, "mean_absolute_difference_in_changes_between_members_as_percent_of_their_mean_size": null}, "r²SCAN+rVV10 against rev-vdW-DF2": {"on_each_member's_sign": {"agree": 2, "disagree": 0}, "on_each_pair's_order": {"agree": 0, "disagree": 0, "too_close_to_tell": 1}, "mean_difference": 2.45, "mean_absolute_difference_as_percent_of_the_mean_size": 2.1, "mean_absolute_difference_in_changes_between_members_as_percent_of_their_mean_size": null}, "PBE0-D4 against rev-vdW-DF2": {"on_each_member's_sign": {"agree": 2, "disagree": 0}, "on_each_pair's_order": {"agree": 0, "disagree": 0, "too_close_to_tell": 1}, "mean_difference": -20.2, "mean_absolute_difference_as_percent_of_the_mean_size": 17.5, "mean_absolute_difference_in_changes_between_members_as_percent_of_their_mean_size": null}}}]}